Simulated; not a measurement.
{"formula": "TmAl3", "space_group": "Pm-3m", "property": "phonon spectrum", "method": {"name": "harmonic phonons by finite displacements in r²SCAN", "program": "Our DFT code for the forces and phonopy 4.13 for the interpolation, with our own scripts for the force constants and sums", "known_error": "In our tests on crystals that r²SCAN makes metals without moments, the entropy at 298 K was typically 2% from the measured one and at worst 13% too low (13 crystals), the highest optical frequency at Γ, without any longitudinal shift, typically 4% and at worst 14% (14), and the zone's boundary wasn't tested."}, "notes": ["The force constants are from frozen waves at 10 distinct wavevectors, on a superlattice that is at least 16 Å across.", "The electrons are smeared by 0.15 eV, which weakens any anomaly that comes from the Fermi surface.", "The sums over the modes are given whether or not the crystal survives to each temperature, and leave out anharmonicity, thermal expansion and the electrons' part.", "The sums also lack the part of the 4f electrons that are held in the core.", "The k-points can move a metal's low modes far: in our tests a denser mesh raised one by half in one metal, and made a large imaginary one real in another.", "An instability that the Fermi surface causes between the calculated wavevectors could be missed, as could a weak one to a uniform strain.", "The Debye temperature is that of a Debye spectrum with the same mean frequency, and can lie far from the usual one, which rests on the sound waves.", "The dispersion's lines are in the reciprocal axes of the conventional cell, and run from Γ up to the wave that doubles the primitive cell. A point with * is interpolated, which is least sure for the lowest branches, and can make a real mode imaginary.", "Our tests of these vibrations against measurement had no crystal with a partly filled 4f shell in the core.", "The remaining notes are on the crystal's structure and ground state.", "Tm is calculated as trivalent, with its 4f electrons held in the core, so their moment and levels are left out. Its PAW file is pslibrary's, regenerated with an added f projector that was set by agreement with VASP."], "values": {"has_imaginary_modes": false, "highest_frequency_cm-1": 302, "optical_frequencies_at_gamma_cm-1": [186, 186, 186, 262, 262, 262, 290, 290, 290], "frequencies_at_zone_boundary_cm-1": {"R": [103, 103, 103, 124, 124, 220, 258, 258, 258, 302, 302, 302], "X": [113, 113, 135, 178, 178, 203, 268, 270, 270, 275, 275, 281], "M": [115, 115, 143, 149, 195, 207, 246, 254, 254, 291, 291, 292]}, "dispersion_cm-1": {"(ζ, 0, 0)": {"ζ = 0": [0, 0, 0, 186, 186, 186, 262, 262, 262, 290, 290, 290], "ζ = 1/8*": [35, 35, 56, 186, 186, 186, 262, 262, 266, 289, 289, 289], "ζ = 1/4": [70, 70, 100, 186, 186, 190, 263, 263, 273, 284, 287, 287], "ζ = 3/8*": [99, 99, 127, 182, 182, 198, 265, 265, 274, 279, 281, 281], "ζ = 1/2": [113, 113, 135, 178, 178, 203, 268, 270, 270, 275, 275, 281]}, "(ζ, ζ, 0)": {"ζ = 0": [0, 0, 0, 186, 186, 186, 262, 262, 262, 290, 290, 290], "ζ = 1/8*": [47, 50, 78, 183, 187, 189, 262, 265, 266, 287, 288, 289], "ζ = 1/4": [83, 97, 129, 171, 187, 198, 262, 263, 273, 280, 284, 288], "ζ = 3/8*": [108, 125, 132, 157, 188, 211, 251, 257, 263, 283, 289, 290], "ζ = 1/2": [115, 115, 143, 149, 195, 207, 246, 254, 254, 291, 291, 292]}, "(ζ, ζ, ζ)": {"ζ = 0": [0, 0, 0, 186, 186, 186, 262, 262, 262, 290, 290, 290], "ζ = 1/8*": [58, 58, 94, 183, 183, 192, 265, 265, 265, 284, 289, 289], "ζ = 1/4": [99, 99, 140, 166, 166, 207, 262, 262, 265, 276, 290, 290], "ζ = 3/8*": [108, 108, 116, 143, 143, 223, 258, 258, 261, 292, 298, 298], "ζ = 1/2": [103, 103, 103, 124, 124, 220, 258, 258, 258, 302, 302, 302]}}, "density_of_states": {"bin_width_cm-1": 20, "percent_of_modes": [0, 0, 1, 1, 3, 12, 8, 4, 8, 6, 5, 1, 7, 22, 20, 0]}, "mean_frequency_cm-1": 210, "mean_frequency_by_element_cm-1": {"Tm": 130, "Al": 237}, "debye_temperature_of_the_mean_frequency_K": 403, "widest_gap_cm-1": 23, "branch_groups": [{"branches": 6, "range_cm-1": [0, 223], "kinetic_energy_percent": {"Al": 54, "Tm": 46}}, {"branches": 6, "range_cm-1": [246, 302], "kinetic_energy_percent": {"Al": 96}}], "zero_point_energy_meV_per_atom": 39.1, "vibrational_free_energy_meV_per_atom": {"50 K": 39, "100 K": 37, "200 K": 23, "298 K": -1, "600 K": -116, "1000 K": -327}, "vibrational_entropy_J_per_K_mol_atoms": {"50 K": 1.6, "100 K": 7.2, "200 K": 18.9, "298 K": 27.5, "600 K": 44.1, "1000 K": 56.7}, "isochoric_heat_capacity_J_per_K_mol_atoms": {"50 K": 4.2, "100 K": 12.6, "200 K": 20.4, "298 K": 22.7, "600 K": 24.4, "1000 K": 24.7}, "isochoric_specific_heat_at_298_K_J_per_g_K": 0.364, "mean_on_site_force_constant_N_per_m": {"Tm": 195, "Al": 94}, "rms_displacement_along_one_axis_at_298_K_Å": {"Tm": 0.062, "Al": 0.084}, "rms_displacement_along_one_axis_at_0_K_Å": {"Tm": 0.03, "Al": 0.054}}, "structure": {"cell": {"a": 4.195}, "sites": [["Tm", "1a", 0, 0, 0], ["Al", "3c", 0, 0.5, 0.5]], "relaxed_in": "r²SCAN", "starting_structure": "a calculated one from the Materials Project"}, "ground_state": {"method": "r²SCAN", "program": "our DFT code", "energy_above_hull_meV_per_atom": 0, "magnetic_order_without_4f_moments": "none"}, "notes_on_the_results": {"notes": ["The zone's boundary is listed only where a wave doubles the cell. The softest mode there has 88% of its kinetic energy on Tm and 12% on Al. Tm moves furthest."]}, "run_times": {"this_property": ["Our DFT code, r²SCAN single point (4 atoms, 2,048 k-points): 12 s on 4 vCPUs (Intel Xeon).", "Our DFT code, r²SCAN single point, 17 runs: from 15 s (8 atoms, 1,024 k-points) to 92 s (16 atoms, 512 k-points) on 16 vCPUs (Intel Xeon), summing to 15 min.", "phonopy, phonon spectrum and thermal properties from given force constants (4 atoms): 2 s on 4 vCPUs (AMD EPYC).", "phonopy, phonon density of states from given force constants (4 atoms): 3 s on 4 vCPUs (AMD EPYC).", "phonopy, phonon dispersion from given force constants (4 atoms): 2 s on 4 vCPUs (AMD EPYC).", "Together these used 4.0 vCPU-hours."]}}